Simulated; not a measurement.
{"step": "SiFCH3* → CH3* + SiF*", "face": "NiSi(111)", "about": "Part of a network of reactions for the thermal atomic layer deposition of NiSi on itself. The slab was cut from the crystal at rev-vdW-DF2's lattice (a = 5.156, b = 3.364, c = 5.600 Å), and is 8.2 Å thick, with its lowest 57% of atoms held and Ni and Si outermost. In rev-vdW-DF2 it had the lowest surface energy, by only 1 to 3%, of 39 endings of 9 low-index faces that aren't polar, each in its smallest cell, at chemical potentials midway between those of the film's equilibria with its two neighbouring solids. In rev-vdW-DF2's tests of this slab with Cl, CO and an adatom, a finer k-mesh than the energies' moved an energy of adsorption by up to 0.01 eV (0.8%), a wider cell (where the site was the same) by 0.009 eV (0.7%), and more held layers by 0.03 eV (2.3%), where the percentages are of those energies' mean size.", "method": "Plane-wave PAW DFT in our DFT code. rev-vdW-DF2 made the structures and vibrations, from starts that learned potentials proposed, and r²SCAN+rVV10, optB88-vdW and RPBE are single points on those structures. optB88-vdW is close kin to rev-vdW-DF2, so their agreement shows little, and RPBE has no dispersion, so it binds large fragments too weakly. A star marks what is adsorbed. Each fragment is alone in its cell on a clean face, where a film that grows is crowded and rough. Energies are electronic, with no zero-point energy unless they say so. The slab is Ni42Si48, with its lowest 51 atoms held, in a cell of 1.16 nm² by 25 Å, with a dipole correction. Its k-mesh is 2×2 shifted for structures and 3×3 shifted for energies, which are extrapolated from a Gaussian smearing of 0.2 eV. Each energy had a search for lower electronic states. rev-vdW-DF2's also tested for a magnet, and the other methods have spin only where it found one. Wavenumbers are with the slab held still, so by the reduced mass the stretch of a bond to one of its atoms is too low, by up to about half where that atom is much the lighter. Reactants and products are each at their lowest found, and apart, from runs that aren't among those timed here. Atoms count as bonded within 1.22 times the sum of their covalent radii plus 0.1 Å, and hollows of different stacking aren't told apart.", "search": "The learned potential PET-MAD began 18 scans and 40 guesses with the bonds half made, and refined the lowest, which it also tried at 24 other places. Another learned potential climbed from 32 copies of the lowest tops. DFT tried 2 of the lowest paths, and a lower one may exist. Moves between sites and conformers are taken to be faster than the step. One calculator jumped between all these structures, which is the likely cause of any warning on its trajectory's energy.", "known_errors": ["Against 15 barriers of small molecules on Ru, Rh, Ir and NiAl, derived from measurements (three are those of functionals that match molecular beams, one of them RPBE), the mean absolute error was 0.41 eV (46% of the mean size) in rev-vdW-DF2, 0.50 (55%) in r²SCAN+rVV10, 0.35 (39%) in optB88-vdW and 0.16 (18%) in RPBE. On average rev-vdW-DF2 put the 7 from the gas 0.56 eV (77%) too low, the 5 splittings on the surface 0.29 eV (31%) too low and the 3 recombinations 0.28 eV (22%) too high. In rev-vdW-DF2, 29 differences between them of over 0.2 eV (0.87 on average) were 58% off, and 86% had the right sign. So rev-vdW-DF2 missed our pass mark (0.2 eV and 25%, with differences under 50% off and 85% right in sign). RPBE met it. Trends between faces are barely tested. No measured case had a halogen, a precursor or a large ligand, or was on Mo or a silicide.", "A random 162 steps were searched again on PET-MAD alone, about three times as hard and from another seed. In rev-vdW-DF2 its top was over 0.1 eV lower (about 14% of a typical barrier) in 24, and that much higher in 11. Only 10 of the lower ones were converged saddles that lead to the products, and those were at most 0.5 eV lower.", "As a test of the program alone, VASP made r²SCAN+rVV10 single points on the same structures for 1099 steps of smaller fragments without spin. Its barriers differed from our DFT code's by a mean 0.004 eV (0.6% of their mean size), and by at most 0.03."], "outcome": "The top is a saddle that was converged on DFT's forces, with a negative curvature along its mode. DFT relaxations from its two sides gave the structures before and after it. Those could stop at 0.05 eV/Å, so either may be a shelf and no true minimum.", "top_above_the_reactants_eV": {"rev-vdW-DF2": 0.94, "r²SCAN+rVV10": 0.82, "optB88-vdW": 1.1, "RPBE": 1.16, "range": "0.34 eV, 34% of their mean size (0.28 eV without RPBE)"}, "reaction_energy_eV": {"rev-vdW-DF2": -0.71, "r²SCAN+rVV10": -0.91, "optB88-vdW": -0.61, "RPBE": -0.61, "range": "0.30 eV, 42% of their mean size (0.30 eV without RPBE)", "signs": "agree"}, "rates": {"about": "By transition-state theory, at kT/h over the highest in free energy of the top and the two sides, with no tunnelling, diffusion or count of equivalent paths. Where two fragments meet, a constant is per site, and is to be multiplied by both coverages. The adsorbate's atoms vibrate harmonically on a rigid slab, with imaginary modes and those under 50 cm⁻¹ raised to that, which understates the entropy of what is loosely bound.", "°C": [200, 300, 400], "forward": {"rev-vdW-DF2_zero_point_change_to_the_top_eV": -0.03, "rev-vdW-DF2_prefactor_over_the_top_at_300_°C_per_s": "1.2e+12", "log10_rate_constant_per_s": {"rev-vdW-DF2": [2.3, 4.0, 5.2], "r²SCAN+rVV10": [3.6, 5.1, 6.1], "optB88-vdW": [0.6, 2.6, 4.0], "RPBE": [0.0, 2.1, 3.6], "range": [3.6, 3.0, 2.5], "range_without_RPBE": [3.0, 2.5, 2.1]}}, "backward": {"rev-vdW-DF2_zero_point_change_to_the_top_eV": -0.02, "rev-vdW-DF2_prefactor_over_the_top_at_300_°C_per_s": "1.8e+12", "log10_rate_constant_per_s": {"rev-vdW-DF2": [-5.2, -2.1, 0.0], "r²SCAN+rVV10": [-6.1, -2.9, -0.6], "optB88-vdW": [-5.8, -2.6, -0.4], "RPBE": [-6.5, -3.2, -0.9], "range": [1.3, 1.1, 0.9], "range_without_RPBE": [0.9, 0.8, 0.6]}}}, "in_rev-vdW-DF2": {"apart": {"SiFCH3*": "Si to 2 Si", "CH3*": "C to 1 Si", "SiF*": "Si to 2 Ni and 3 Si"}, "along_the_path": {"before": {"eV_against_the_top_on_the_structures_mesh": -0.11, "parting_C1–Si5_Å": 1.92, "bonded": "Si to 2 Ni and 3 Si"}, "top": {"eV_against_the_top_on_the_structures_mesh": 0.0, "parting_C1–Si5_Å": 2.03, "bonded": "C to 1 Si; Si to 2 Ni and 3 Si"}, "after": {"eV_against_the_top_on_the_structures_mesh": -1.04, "parting_C1–Si5_Å": 3.15, "bonded": "C to 1 Si; Si to 2 Ni and 3 Si"}}, "at_the_top": {"bonds_to_the_slab_Å": {"C1–Si(s)": [2.39], "Si5–Si(s)": [2.38, 2.5, 2.61], "Si5–Ni(s)": [2.48, 2.7]}, "own_bonds_Å": {"C1–H2": 1.1, "C1–H3": 1.1, "C1–H4": 1.1, "C1–Si5": 2.03, "Si5–F6": 1.65}, "bader_charge_e": -0.11, "bader_charges_e": {"C1": -0.7, "H2": 0.05, "H3": 0.04, "H4": 0.07, "Si5": 1.3, "F6": -0.87}, "work_function_eV": {"clean": 4.92, "with_it": 4.68}, "d_band_centre_of_the_bonded_atoms_when_clean_eV": -2.1, "largest_move_of_a_slab_atom_Å": 0.23, "wavenumbers_cm-1": "109i 65 131 172 201 207 307 350 434 658 715 739 1208 1359 1385 2908 2951 3032", "structure_Å": "C1 0.00 0.00 2.06; H2 0.48 0.89 2.48; H3 0.74 -0.81 2.00; H4 -0.75 -0.39 2.76; Si5 -1.38 0.70 0.74; F6 -1.92 1.66 1.97; Si(s) 0.90 -0.21 -0.15; Ni(s) -0.15 1.55 -1.24; Si(s) -2.21 2.52 -0.76; Si(s) -2.47 -1.20 -0.17; Ni(s) -3.89 0.78 -0.26"}}, "run_times": ["a search for a fragment's poses with the learned potential PET-MAD (96 atoms): 700 s on 16 vCPUs (AMD EPYC).", "a search for a step's saddles with the learned potential PET-MAD (96 atoms): 1,743 s on 16 vCPUs (AMD EPYC).", "rev-vdW-DF2 search for a saddle and its ends in our DFT code, with the learned potential PET-MAD choosing the steps (96 atoms): 870 s on 16 vCPUs (AMD EPYC).", "rev-vdW-DF2 relaxation of a slab in our DFT code (90 atoms): 40 s on 16 vCPUs (AMD EPYC).", "rev-vdW-DF2 single point on a slab in our DFT code, with a search for lower electronic states, 3 runs (90 to 96 atoms): 27 to 431 s each on 16 vCPUs (AMD EPYC).", "r²SCAN+rVV10 single point on a slab in our DFT code, with a search for lower electronic states, 2 runs (90 to 96 atoms): 126 to 273 s each on 16 vCPUs (AMD EPYC).", "optB88-vdW single point on a slab in our DFT code, with a search for lower electronic states, 2 runs (90 to 96 atoms): 44 to 98 s each on 16 vCPUs (AMD EPYC).", "RPBE single point on a slab in our DFT code, with a search for lower electronic states, 2 runs (90 to 96 atoms): 29 to 73 s each on 16 vCPUs (AMD EPYC).", "searches for saddles and their ends with a learned potential, and not DFT (96 atoms): 24 s on one shared H100.", "rev-vdW-DF2 force constants of an adsorbate by finite differences in our DFT code (96 atoms): 900 s on 16 vCPUs (AMD EPYC)."]}